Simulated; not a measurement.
{"material": "monolayer PtSe₂ on Cu(100)", "family": "contacts to monolayer semiconductors", "design": {"channel": "PtSe2", "contact": "Cu", "face": "(100)"}, "system": "monolayer PtSe₂ on Cu(100)", "channel": "PtSe₂", "contact": "Cu", "contact_structure": "fcc", "contact_face": "(100)", "method": "One unstrained sheet on a slab of the contact, relaxed in r²SCAN+rVV10 by our DFT code, with 0.1 eV of Gaussian smearing, from a structure that the learned potential PET-MAD had chosen and relaxed. The free sheet's HSE06 band edges, with spin–orbit shifts from r²SCAN in VASP, are placed by the electrostatic potential at the sheet's innermost atoms. The values are the cells' weighted mean.", "check_against_measurements": {"summary": "Against published spectra of 18 monolayers on clean conductors (such as those of Bruix et al.), hole barriers were 0.20 eV off (root mean square, and 0.64 at worst), and the change from one channel to another 0.13 eV off, while three monolayer transistors' electron barriers (Xing et al. and Liu et al.) were 0.16 to 0.63 eV under the calculated ones. The change from one contact to another is much less sure: in those spectra it was 0.23 eV off, no better than predicting no change (0.20), and in devices, mostly of thicker flakes that were calculated as one sheet, it was 0.34 eV off against 0.42, a gain that rests on one laboratory's series, with only 5 of 14 large calculated changes measured at half their size or more. One more measured contact gave no result, as its relaxation didn't settle. A later comparison, with one spectrum each of MoSSe, WSSe, PtTe₂, phosphorene, arsenene and PbI₂ (such as that of Sakano et al.), was worse: their hole barriers were 0.38 eV off (0.73 for phosphorene), and a change of channel 0.41 eV, against 0.73 for predicting none. Beyond those, only the dichalcogenides of Mo and W, PtSe₂, InSe and GaSe were compared. The other properties, the metallic compounds and most of the other contacts weren't.", "properties": {"electron barrier": {"bar": "missed, with an error of 0.23 eV in a change of contact in spectra, against 0.20 for predicting no change, though it met the bar in devices and, over all the spectra, for a change of channel", "least_change_taken_as_resolved": "0.45 eV"}, "hole barrier": {"bar": "missed, with an error of 0.23 eV in a change of contact in spectra, against 0.20 for predicting no change, though it met the bar in devices and, over all the spectra, for a change of channel", "least_change_taken_as_resolved": "0.45 eV"}}, "failed": {"a barrier's change between two contacts, against spectra": "an error in a change of 0.23 eV, against a bar of 0.40 and 0.20 for predicting no change, though it beat that against devices"}}, "limits": "This is an ideal, clean and static contact to an undoped sheet, unlike a metal that is evaporated straight onto one. The free sheet's edges are moved rigidly, which leaves out the contact's screening of the gap and the mixing of their states. Barriers read from transistors can be far lower. Only pure Fe, Co and Ni have spin, and no charge density wave is looked for. The sheet can shift one thin slab's work function by up to about 0.3 eV.", "caution": "Some of these results are doubtful; see the notes after them.", "definitions": "The electron barrier is the sheet's conduction edge less the Fermi level, and the hole barrier the Fermi level less its valence edge. The spacing is between the two facing planes of atoms. The work of separation parts the two without letting either relax.", "free_sheet": {"structure": "1T", "lattice_A": [3.684, 3.684], "ionisation_energy_eV": 5.874, "electron_affinity_eV": 4.133}, "values": {"electron_barrier_eV": 0.934, "hole_barrier_eV": 0.807, "work_function_of_slab_underside_eV": 4.683, "vacuum_level_change_on_adding_sheet_eV": 0.22, "rigid_work_of_separation_J_per_m2": 1.271, "spacing_between_outer_planes_A": 2.232}, "cells": [{"contact_thickness": "5 planes", "contact_strains": [0.0138, -0.0245], "area_A2": 94.05, "weight": 0.5, "values": {"electron_barrier_eV": 0.939, "hole_barrier_eV": 0.802, "work_function_of_slab_underside_eV": 4.673, "vacuum_level_change_on_adding_sheet_eV": 0.24, "rigid_work_of_separation_J_per_m2": 1.28, "spacing_between_outer_planes_A": 2.233}, "largest_force_eV_per_A": 0.021, "structure_from_learned_potential": {"cell_A": [[7.369, 0.0, 0.0], [0.0, 12.763, 0.0], [0.0, 0.0, 26.191]], "symbols": ["Pt", "Se", "Se", "Pt", "Se", "Se", "Pt", "Se", "Se", "Pt", "Se", "Se", "Pt", "Se", "Se", "Pt", "Se", "Se", "Pt", "Se", "Se", "Pt", "Se", "Se", "Cu", "Cu", "Cu", "Cu", "Cu", "Cu", "Cu", "Cu", "Cu", "Cu", "Cu", "Cu", "Cu", "Cu", "Cu", "Cu", "Cu", "Cu", "Cu", "Cu", "Cu", "Cu", "Cu", "Cu", "Cu", "Cu", "Cu", "Cu", "Cu", "Cu", "Cu", "Cu", "Cu", "Cu", "Cu", "Cu", "Cu", "Cu", "Cu", "Cu", "Cu", "Cu", "Cu", "Cu", "Cu", "Cu", "Cu", "Cu", "Cu", "Cu", "Cu", "Cu", "Cu", "Cu", "Cu", "Cu", "Cu", "Cu", "Cu", "Cu", "Cu", "Cu", "Cu", "Cu", "Cu", "Cu", "Cu", "Cu", "Cu", "Cu", "Cu", "Cu", "Cu", "Cu", "Cu"], "positions_A": [[4.9, 8.464, 17.702], [4.899, 10.541, 19.137], [6.76, 9.595, 16.404], [8.583, 8.478, 17.738], [8.583, 10.562, 19.166], [10.401, 9.592, 16.408], [6.75, 11.651, 17.846], [6.734, 13.8, 19.191], [8.581, 12.745, 16.466], [4.9, 14.836, 17.802], [4.9, 17.012, 19.049], [6.764, 15.85, 16.42], [10.418, 11.651, 17.845], [10.433, 13.799, 19.19], [12.268, 12.698, 16.523], [8.583, 14.844, 17.834], [8.583, 17.034, 19.069], [10.4, 15.848, 16.423], [6.754, 18.045, 17.674], [6.735, 20.146, 19.022], [8.581, 19.144, 16.164], [10.414, 18.044, 17.674], [10.432, 20.145, 19.022], [12.267, 19.068, 16.308], [4.916, 10.201, 14.152], [4.913, 7.637, 14.166], [4.909, 5.107, 14.137], [4.916, 2.56, 14.162], [4.91, -0.008, 14.172], [2.467, 10.204, 14.155], [2.457, 7.664, 14.16], [2.448, 5.104, 14.174], [2.472, 2.565, 14.156], [2.439, 0.009, 14.182], [-0.006, 10.203, 14.154], [0.0, 7.662, 14.16], [0.003, 5.102, 14.175], [-0.013, 2.564, 14.156], [0.014, 0.007, 14.181], [6.141, 11.487, 12.381], [6.141, 8.934, 12.381], [6.141, 6.382, 12.381], [6.141, 3.829, 12.381], [6.141, 1.276, 12.381], [3.684, 11.487, 12.381], [3.684, 8.934, 12.381], [3.684, 6.382, 12.381], [3.684, 3.829, 12.381], [3.684, 1.276, 12.381], [1.228, 11.487, 12.381], [1.228, 8.934, 12.381], [1.228, 6.382, 12.381], [1.228, 3.829, 12.381], [1.228, 1.276, 12.381], [0.0, 0.0, 10.569], [0.0, 10.211, 10.569], [0.0, 7.658, 10.569], [0.0, 5.105, 10.569], [0.0, 2.553, 10.569], [4.913, 0.0, 10.569], [4.913, 10.211, 10.569], [4.913, 7.658, 10.569], [4.913, 5.105, 10.569], [4.913, 2.553, 10.569], [2.456, 0.0, 10.569], [2.456, 10.211, 10.569], [2.456, 7.658, 10.569], [2.456, 5.105, 10.569], [2.456, 2.553, 10.569], [1.228, 1.276, 8.751], [1.228, 11.487, 8.751], [1.228, 8.934, 8.751], [1.228, 6.382, 8.751], [1.228, 3.829, 8.751], [6.141, 1.276, 8.751], [6.141, 11.487, 8.751], [6.141, 8.934, 8.751], [6.141, 6.382, 8.751], [6.141, 3.829, 8.751], [3.684, 1.276, 8.751], [3.684, 11.487, 8.751], [3.684, 8.934, 8.751], [3.684, 6.382, 8.751], [3.684, 3.829, 8.751], [2.456, 2.553, 7.0], [2.456, 0.0, 7.0], [2.456, 10.211, 7.0], [2.456, 7.658, 7.0], [2.456, 5.105, 7.0], [0.0, 2.553, 7.0], [0.0, 0.0, 7.0], [0.0, 10.211, 7.0], [0.0, 7.658, 7.0], [0.0, 5.105, 7.0], [4.913, 2.553, 7.0], [4.913, 0.0, 7.0], [4.913, 10.211, 7.0], [4.913, 7.658, 7.0], [4.913, 5.105, 7.0]]}, "structure_after_dft": {"cell_A": [[7.369, 0.0, 0.0], [0.0, 12.763, 0.0], [0.0, 0.0, 26.191]], "symbols": ["Pt", "Se", "Se", "Pt", "Se", "Se", "Pt", "Se", "Se", "Pt", "Se", "Se", "Pt", "Se", "Se", "Pt", "Se", "Se", "Pt", "Se", "Se", "Pt", "Se", "Se", "Cu", "Cu", "Cu", "Cu", "Cu", "Cu", "Cu", "Cu", "Cu", "Cu", "Cu", "Cu", "Cu", "Cu", "Cu", "Cu", "Cu", "Cu", "Cu", "Cu", "Cu", "Cu", "Cu", "Cu", "Cu", "Cu", "Cu", "Cu", "Cu", "Cu", "Cu", "Cu", "Cu", "Cu", "Cu", "Cu", "Cu", "Cu", "Cu", "Cu", "Cu", "Cu", "Cu", "Cu", "Cu", "Cu", "Cu", "Cu", "Cu", "Cu", "Cu", "Cu", "Cu", "Cu", "Cu", "Cu", "Cu", "Cu", "Cu", "Cu", "Cu", "Cu", "Cu", "Cu", "Cu", "Cu", "Cu", "Cu", "Cu", "Cu", "Cu", "Cu", "Cu", "Cu", "Cu"], "positions_A": [[4.893, 8.462, 17.696], [4.892, 10.546, 19.118], [6.758, 9.593, 16.409], [8.577, 8.475, 17.732], [8.577, 10.567, 19.146], [10.397, 9.59, 16.412], [6.742, 11.654, 17.842], [6.725, 13.805, 19.169], [8.577, 12.739, 16.464], [4.893, 14.841, 17.793], [4.893, 17.021, 19.03], [6.757, 15.846, 16.416], [10.413, 11.654, 17.84], [10.429, 13.804, 19.168], [12.263, 12.7, 16.52], [8.577, 14.843, 17.824], [8.578, 17.03, 19.045], [10.398, 15.844, 16.419], [6.749, 18.039, 17.662], [6.73, 20.136, 18.998], [8.578, 19.139, 16.172], [10.407, 18.039, 17.661], [10.424, 20.136, 18.997], [12.264, 19.062, 16.296], [4.913, 10.21, 14.141], [4.912, 7.642, 14.161], [4.912, 5.102, 14.125], [4.914, 2.566, 14.16], [4.912, -0.005, 14.161], [2.457, 10.203, 14.152], [2.458, 7.656, 14.143], [2.448, 5.098, 14.167], [2.465, 2.559, 14.149], [2.446, 0.009, 14.177], [-0.0, 10.204, 14.153], [-0.004, 7.656, 14.144], [0.008, 5.098, 14.166], [-0.008, 2.56, 14.15], [0.01, 0.009, 14.178], [6.141, 11.487, 12.377], [6.141, 8.934, 12.377], [6.141, 6.382, 12.377], [6.141, 3.829, 12.377], [6.141, 1.276, 12.377], [3.684, 11.487, 12.377], [3.684, 8.934, 12.377], [3.684, 6.382, 12.377], [3.684, 3.829, 12.377], [3.684, 1.276, 12.377], [1.228, 11.487, 12.377], [1.228, 8.934, 12.377], [1.228, 6.382, 12.377], [1.228, 3.829, 12.377], [1.228, 1.276, 12.377], [0.0, 0.0, 10.566], [0.0, 10.211, 10.566], [0.0, 7.658, 10.566], [0.0, 5.105, 10.566], [0.0, 2.553, 10.566], [4.913, 0.0, 10.566], [4.913, 10.211, 10.566], [4.913, 7.658, 10.566], [4.913, 5.105, 10.566], [4.913, 2.553, 10.566], [2.456, 0.0, 10.566], [2.456, 10.211, 10.566], [2.456, 7.658, 10.566], [2.456, 5.105, 10.566], [2.456, 2.553, 10.566], [1.228, 1.276, 8.762], [1.228, 11.487, 8.762], [1.228, 8.934, 8.762], [1.228, 6.382, 8.762], [1.228, 3.829, 8.762], [6.141, 1.276, 8.762], [6.141, 11.487, 8.762], [6.141, 8.934, 8.762], [6.141, 6.382, 8.762], [6.141, 3.829, 8.762], [3.684, 1.276, 8.762], [3.684, 11.487, 8.762], [3.684, 8.934, 8.762], [3.684, 6.382, 8.762], [3.684, 3.829, 8.762], [2.456, 2.553, 7.014], [2.456, 0.0, 7.014], [2.456, 10.211, 7.014], [2.456, 7.658, 7.014], [2.456, 5.105, 7.014], [0.0, 2.553, 7.014], [0.0, 0.0, 7.014], [0.0, 10.211, 7.014], [0.0, 7.658, 7.014], [0.0, 5.105, 7.014], [4.913, 2.553, 7.014], [4.913, 0.0, 7.014], [4.913, 10.211, 7.014], [4.913, 7.658, 7.014], [4.913, 5.105, 7.014]]}}, {"contact_thickness": "6 planes", "contact_strains": [0.0138, -0.0245], "area_A2": 94.05, "weight": 0.5, "values": {"electron_barrier_eV": 0.928, "hole_barrier_eV": 0.813, "work_function_of_slab_underside_eV": 4.693, "vacuum_level_change_on_adding_sheet_eV": 0.2, "rigid_work_of_separation_J_per_m2": 1.262, "spacing_between_outer_planes_A": 2.23}, "largest_force_eV_per_A": 0.024, "structure_from_learned_potential": {"cell_A": [[7.369, 0.0, 0.0], [0.0, 12.763, 0.0], [0.0, 0.0, 27.997]], "symbols": ["Pt", "Se", "Se", "Pt", "Se", "Se", "Pt", "Se", "Se", "Pt", "Se", "Se", "Pt", "Se", "Se", "Pt", "Se", "Se", "Pt", "Se", "Se", "Pt", "Se", "Se", "Cu", "Cu", "Cu", "Cu", "Cu", "Cu", "Cu", "Cu", "Cu", "Cu", "Cu", "Cu", "Cu", "Cu", "Cu", "Cu", "Cu", "Cu", "Cu", "Cu", "Cu", "Cu", "Cu", "Cu", "Cu", "Cu", "Cu", "Cu", "Cu", "Cu", "Cu", "Cu", "Cu", "Cu", "Cu", "Cu", "Cu", "Cu", "Cu", "Cu", "Cu", "Cu", "Cu", "Cu", "Cu", "Cu", "Cu", "Cu", "Cu", "Cu", "Cu", "Cu", "Cu", "Cu", "Cu", "Cu", "Cu", "Cu", "Cu", "Cu", "Cu", "Cu", "Cu", "Cu", "Cu", "Cu", "Cu", "Cu", "Cu", "Cu", "Cu", "Cu", "Cu", "Cu", "Cu", "Cu", "Cu", "Cu", "Cu", "Cu", "Cu", "Cu", "Cu", "Cu", "Cu", "Cu", "Cu", "Cu", "Cu", "Cu"], "positions_A": [[7.37, 12.293, 19.607], [7.371, 14.468, 20.854], [9.233, 13.305, 18.225], [11.054, 12.301, 19.638], [11.054, 14.49, 20.872], [12.871, 13.304, 18.226], [9.225, 15.501, 19.477], [9.206, 17.601, 20.827], [11.052, 16.602, 17.968], [7.37, 18.685, 19.508], [7.37, 20.763, 20.946], [9.232, 19.815, 18.214], [12.885, 15.501, 19.478], [12.904, 17.601, 20.828], [14.737, 16.526, 18.113], [11.054, 18.698, 19.545], [11.054, 20.783, 20.975], [12.872, 19.815, 18.215], [9.22, 21.871, 19.652], [9.205, 24.021, 20.997], [11.052, 22.963, 18.271], [12.889, 21.872, 19.652], [12.903, 24.021, 20.997], [14.738, 22.917, 18.331], [4.897, 10.219, 15.985], [4.923, 7.648, 15.96], [4.914, 5.108, 15.964], [4.906, 2.55, 15.981], [4.928, 0.012, 15.96], [2.473, 10.218, 15.985], [2.449, 7.648, 15.96], [2.457, 5.108, 15.964], [2.461, 2.549, 15.981], [2.443, 0.012, 15.96], [-0.0, 10.205, 15.977], [0.002, 7.649, 15.956], [0.0, 5.086, 15.971], [-0.001, 2.557, 15.942], [0.002, 0.01, 15.966], [6.141, 11.487, 14.185], [6.141, 8.934, 14.185], [6.141, 6.382, 14.185], [6.141, 3.829, 14.185], [6.141, 1.276, 14.185], [3.684, 11.487, 14.185], [3.684, 8.934, 14.185], [3.684, 6.382, 14.185], [3.684, 3.829, 14.185], [3.684, 1.276, 14.185], [1.228, 11.487, 14.185], [1.228, 8.934, 14.185], [1.228, 6.382, 14.185], [1.228, 3.829, 14.185], [1.228, 1.276, 14.185], [0.0, 0.0, 12.375], [0.0, 10.211, 12.375], [0.0, 7.658, 12.375], [0.0, 5.105, 12.375], [0.0, 2.553, 12.375], [4.913, 0.0, 12.375], [4.913, 10.211, 12.375], [4.913, 7.658, 12.375], [4.913, 5.105, 12.375], [4.913, 2.553, 12.375], [2.456, 0.0, 12.375], [2.456, 10.211, 12.375], [2.456, 7.658, 12.375], [2.456, 5.105, 12.375], [2.456, 2.553, 12.375], [1.228, 1.276, 10.568], [1.228, 11.487, 10.568], [1.228, 8.934, 10.568], [1.228, 6.382, 10.568], [1.228, 3.829, 10.568], [6.141, 1.276, 10.568], [6.141, 11.487, 10.568], [6.141, 8.934, 10.568], [6.141, 6.382, 10.568], [6.141, 3.829, 10.568], [3.684, 1.276, 10.568], [3.684, 11.487, 10.568], [3.684, 8.934, 10.568], [3.684, 6.382, 10.568], [3.684, 3.829, 10.568], [2.456, 2.553, 8.752], [2.456, 0.0, 8.752], [2.456, 10.211, 8.752], [2.456, 7.658, 8.752], [2.456, 5.105, 8.752], [0.0, 2.553, 8.752], [0.0, 0.0, 8.752], [0.0, 10.211, 8.752], [0.0, 7.658, 8.752], [0.0, 5.105, 8.752], [4.913, 2.553, 8.752], [4.913, 0.0, 8.752], [4.913, 10.211, 8.752], [4.913, 7.658, 8.752], [4.913, 5.105, 8.752], [3.684, 3.829, 7.0], [3.684, 1.276, 7.0], [3.684, 11.487, 7.0], [3.684, 8.934, 7.0], [3.684, 6.382, 7.0], [1.228, 3.829, 7.0], [1.228, 1.276, 7.0], [1.228, 11.487, 7.0], [1.228, 8.934, 7.0], [1.228, 6.382, 7.0], [6.141, 3.829, 7.0], [6.141, 1.276, 7.0], [6.141, 11.487, 7.0], [6.141, 8.934, 7.0], [6.141, 6.382, 7.0]]}, "structure_after_dft": {"cell_A": [[7.369, 0.0, 0.0], [0.0, 12.763, 0.0], [0.0, 0.0, 27.997]], "symbols": ["Pt", "Se", "Se", "Pt", "Se", "Se", "Pt", "Se", "Se", "Pt", "Se", "Se", "Pt", "Se", "Se", "Pt", "Se", "Se", "Pt", "Se", "Se", "Pt", "Se", "Se", "Cu", "Cu", "Cu", "Cu", "Cu", "Cu", "Cu", "Cu", "Cu", "Cu", "Cu", "Cu", "Cu", "Cu", "Cu", "Cu", "Cu", "Cu", "Cu", "Cu", "Cu", "Cu", "Cu", "Cu", "Cu", "Cu", "Cu", "Cu", "Cu", "Cu", "Cu", "Cu", "Cu", "Cu", "Cu", "Cu", "Cu", "Cu", "Cu", "Cu", "Cu", "Cu", "Cu", "Cu", "Cu", "Cu", "Cu", "Cu", "Cu", "Cu", "Cu", "Cu", "Cu", "Cu", "Cu", "Cu", "Cu", "Cu", "Cu", "Cu", "Cu", "Cu", "Cu", "Cu", "Cu", "Cu", "Cu", "Cu", "Cu", "Cu", "Cu", "Cu", "Cu", "Cu", "Cu", "Cu", "Cu", "Cu", "Cu", "Cu", "Cu", "Cu", "Cu", "Cu", "Cu", "Cu", "Cu", "Cu", "Cu", "Cu"], "positions_A": [[7.364, 12.297, 19.598], [7.364, 14.481, 20.832], [9.228, 13.302, 18.219], [11.049, 12.299, 19.626], [11.049, 14.486, 20.847], [12.87, 13.302, 18.22], [9.22, 15.499, 19.464], [9.201, 17.591, 20.808], [11.049, 16.595, 17.972], [7.364, 18.684, 19.508], [7.364, 20.766, 20.932], [9.228, 19.81, 18.216], [12.878, 15.498, 19.464], [12.896, 17.591, 20.807], [14.734, 16.526, 18.098], [11.048, 18.694, 19.541], [11.049, 20.782, 20.956], [12.87, 19.81, 18.217], [9.215, 21.871, 19.649], [9.197, 24.022, 20.975], [11.049, 22.955, 18.27], [12.883, 21.871, 19.649], [12.9, 24.021, 20.975], [14.734, 22.917, 18.328], [4.904, 10.219, 15.985], [4.912, 7.653, 15.96], [4.916, 5.107, 15.95], [4.904, 2.543, 15.975], [4.92, 0.004, 15.955], [2.465, 10.22, 15.985], [2.457, 7.654, 15.96], [2.452, 5.107, 15.95], [2.464, 2.543, 15.975], [2.449, 0.004, 15.956], [-0.0, 10.205, 15.968], [0.0, 7.658, 15.95], [-0.0, 5.091, 15.97], [-0.0, 2.549, 15.931], [0.0, 0.012, 15.969], [6.141, 11.487, 14.18], [6.141, 8.934, 14.18], [6.141, 6.382, 14.18], [6.141, 3.829, 14.18], [6.141, 1.276, 14.18], [3.684, 11.487, 14.18], [3.684, 8.934, 14.18], [3.684, 6.382, 14.18], [3.684, 3.829, 14.18], [3.684, 1.276, 14.18], [1.228, 11.487, 14.18], [1.228, 8.934, 14.18], [1.228, 6.382, 14.18], [1.228, 3.829, 14.18], [1.228, 1.276, 14.18], [0.0, 0.0, 12.371], [0.0, 10.211, 12.371], [0.0, 7.658, 12.371], [0.0, 5.105, 12.371], [0.0, 2.553, 12.371], [4.913, 0.0, 12.371], [4.913, 10.211, 12.371], [4.913, 7.658, 12.371], [4.913, 5.105, 12.371], [4.913, 2.553, 12.371], [2.456, 0.0, 12.371], [2.456, 10.211, 12.371], [2.456, 7.658, 12.371], [2.456, 5.105, 12.371], [2.456, 2.553, 12.371], [1.228, 1.276, 10.569], [1.228, 11.487, 10.569], [1.228, 8.934, 10.569], [1.228, 6.382, 10.569], [1.228, 3.829, 10.569], [6.141, 1.276, 10.569], [6.141, 11.487, 10.569], [6.141, 8.934, 10.569], [6.141, 6.382, 10.569], [6.141, 3.829, 10.569], [3.684, 1.276, 10.569], [3.684, 11.487, 10.569], [3.684, 8.934, 10.569], [3.684, 6.382, 10.569], [3.684, 3.829, 10.569], [2.456, 2.553, 8.764], [2.456, 0.0, 8.764], [2.456, 10.211, 8.764], [2.456, 7.658, 8.764], [2.456, 5.105, 8.764], [0.0, 2.553, 8.764], [0.0, 0.0, 8.764], [0.0, 10.211, 8.764], [0.0, 7.658, 8.764], [0.0, 5.105, 8.764], [4.913, 2.553, 8.764], [4.913, 0.0, 8.764], [4.913, 10.211, 8.764], [4.913, 7.658, 8.764], [4.913, 5.105, 8.764], [3.684, 3.829, 7.012], [3.684, 1.276, 7.012], [3.684, 11.487, 7.012], [3.684, 8.934, 7.012], [3.684, 6.382, 7.012], [1.228, 3.829, 7.012], [1.228, 1.276, 7.012], [1.228, 11.487, 7.012], [1.228, 8.934, 7.012], [1.228, 6.382, 7.012], [6.141, 3.829, 7.012], [6.141, 1.276, 7.012], [6.141, 11.487, 7.012], [6.141, 8.934, 7.012], [6.141, 6.382, 7.012]]}}], "notes_on_the_results": {"notes": ["the sheet is chemically bound, by over 1 J/m², so mixed states may lie in its gap, and the barriers only say where the free sheet's edges would lie"]}, "run_times": ["starting structure from the learned potential PET-MAD, 2 runs (99 to 114 atoms): 85 to 91 s each on 16 vCPUs (AMD EPYC).", "r²SCAN+rVV10 relaxation in our DFT code, 2 runs (99 to 114 atoms): 402 to 425 s each on 60 vCPUs (AMD EPYC).", "r²SCAN+rVV10 single point in our DFT code, 2 runs (99 to 114 atoms): 186 to 247 s each on 60 vCPUs (AMD EPYC).", "r²SCAN+rVV10 single points on the whole and its two parts in our DFT code, 2 runs (99 to 114 atoms): 148 to 279 s each on 60 vCPUs (AMD EPYC)."]}